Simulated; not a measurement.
{"step": "Al(CH3)2Cl* → Al(CH3)2* + Cl*", "covered_by": "Al*, 13 in the cell, or 14.3 a nm²", "face": "CoAl(110)", "about": "Part of a network of reactions for the thermal atomic layer deposition of CoAl on itself. The slab was cut from the crystal at rev-vdW-DF2's lattice (a = 2.839 Å), and is 6.2 Å thick, with its lowest 50% of atoms held and Al and Co outermost. It's the face that NiAl and RhAl have lowest in rev-vdW-DF2, and its surface energy is 5% above that of CoAl's own lowest, (210), at the middle of the film's range of chemical potentials. In rev-vdW-DF2's tests of this slab with Cl, CO and an adatom, a finer k-mesh than the energies' moved an energy of adsorption by up to 0.02 eV (0.8%), a wider cell (where the site was the same) by 0.006 eV (0.3%), and more held layers by 0.04 eV (1.9%), where the percentages are of those energies' mean size. The clean slab has no moment in rev-vdW-DF2, but r²SCAN+rVV10 has a magnetic state that is 41 meV an atom lower, which isn't used.", "method": "Plane-wave PAW DFT in our DFT code. rev-vdW-DF2 made the structures and vibrations, from starts that learned potentials proposed, and r²SCAN+rVV10, optB88-vdW and RPBE are single points on those structures. optB88-vdW is close kin to rev-vdW-DF2, so their agreement shows little. RPBE has no dispersion, so it binds large fragments too weakly, to the slab and to each other. A star marks what is adsorbed. Energies are electronic, with no zero-point energy unless they say so. PET-MAD ran with D3 dispersion. The slab is Al32Co32, with its lowest 32 atoms held, in a cell of 0.91 nm² by 25 Å, with a dipole correction. Its k-mesh is 2×2 shifted for structures and 3×3 shifted for energies, which are extrapolated from a Gaussian smearing of 0.2 eV. Each energy had a search for lower electronic states. rev-vdW-DF2's also tested for a magnet, and the other methods have spin only where it found one. In a bond or a structure the slab's atoms are marked (s) and the layer's (l), and z is from the slab's highest atom under the layer alone. Atoms count as bonded within 1.22 times the sum of their covalent radii plus 0.1 Å, and hollows of different stacking aren't told apart. Wavenumbers are with the slab held still, so by the reduced mass the stretch of a bond to one of its atoms is too low, by up to about half where that atom is much the lighter. The layer is held still too, so the stretch of a heavy atom's bond to one of its light atoms can be several times too low. The layer serves as the surface. Its atoms stay near their places in the lowest arrangement found in which all touch the slab, and none of the slab's moves by over about 1.8 Å. Each energy is taken against that layer alone. Whatever the equation names is added to the whole layer. Whether such a layer would form, or last at a process's temperature, isn't tested here. Each reactant and product is at its lowest found, in a cell of its own with the whole layer.", "the_layer_alone_in_rev-vdW-DF2": {"copies_by_their_bonds": {"Al to 2 Al and 2 Co": 8, "Al to 2 Al": 3, "no bond to the slab": 2}, "contacts_of_bonding_length_between_copies": {"Al–Al": 30}}, "search": "The learned potential PET-MAD began 18 scans and 40 guesses with the bonds half made, and refined the lowest. DFT tried 3 of its lowest paths, and a lower one may exist. Moves between sites are taken to be faster than the step.", "known_errors": ["Against 15 barriers of small molecules on Ru, Rh, Ir and NiAl, derived from measurements (three are those of functionals that match molecular beams, one of them RPBE), the mean absolute error was 0.41 eV (46% of the mean size) in rev-vdW-DF2, 0.50 (55%) in r²SCAN+rVV10, 0.35 (39%) in optB88-vdW and 0.16 (18%) in RPBE. On average rev-vdW-DF2 put the 7 from the gas 0.56 eV (77%) too low, the 5 splittings on the surface 0.29 eV (31%) too low and the 3 recombinations 0.28 eV (22%) too high. In rev-vdW-DF2, 29 differences between them of over 0.2 eV (0.87 on average) were 58% off, and 86% had the right sign. So rev-vdW-DF2 missed our pass mark (0.2 eV and 25%, with differences under 50% off and 85% right in sign). RPBE met it. Trends between faces are barely tested. No measured case had a halogen, a precursor or a large ligand, or was on Mo or a silicide.", "In all 26 whole reactions that were checked against tabulated enthalpies (of metal halides, carbonyls and RuO₄), all four methods put the way from the gaseous precursor to the film too far uphill, by a mean 1.6 to 1.9 eV a molecule (47% to 57% of the mean size). Their spread doesn't show this error, and how it's shared among the steps is unknown.", "That check is of clean faces. Among spectators only two values were checked, water's binding among O on Ru and CO's barrier to burning among O on Rh (with 0.44 of a layer, against the measured 0.5), and the mean absolute error was 0.18 eV (20% of the mean size) in rev-vdW-DF2, 0.33 (37%) in r²SCAN+rVV10, 0.18 (21%) in optB88-vdW and 0.27 (30%) in RPBE. These are too few for a pass.", "A lower arrangement may exist. A fragment that is no step's reactant has seldom had such a start.", "Of 161 random states and tops on covered faces, a search twice as long from another seed found one lower by over 0.1 eV for 29 (18%), by 1.12 eV at most, and only a higher one for 25. It found one for 1 of the 2 that had none.", "In 14 random cases with no spin in the narrower cells, VASP's r²SCAN+rVV10 gave the saddles' heights over their two ends within 0.008 eV of this program's on average (1.0% of their mean size), and 0.04 eV at worst."], "outcome": "The top is a saddle that was converged on DFT's forces, with a negative curvature along its mode. DFT relaxations from its two sides gave the structures before and after it. Those could stop at 0.05 eV/Å, so either may be a shelf and no true minimum.", "top_above_the_reactants_eV": {"covered": {"rev-vdW-DF2": 0.22, "r²SCAN+rVV10": 0.22, "optB88-vdW": 0.24, "RPBE": 0.17, "range": "0.07 eV, 33% of their mean size (0.02 eV without RPBE)"}}, "top_above_the_free_molecule_eV": {"covered": {"rev-vdW-DF2": -1.41, "r²SCAN+rVV10": -1.55, "optB88-vdW": -1.44, "RPBE": -0.77, "range": "0.78 eV, 60% of their mean size (0.14 eV without RPBE)", "signs": "agree"}, "clean": {"rev-vdW-DF2": -1.55, "r²SCAN+rVV10": -1.72, "optB88-vdW": -1.54, "RPBE": -0.54}}, "top_above_the_products_eV": {"covered": {"rev-vdW-DF2": 0.04, "r²SCAN+rVV10": -0.04, "optB88-vdW": 0.07, "RPBE": 0.13, "range": "0.17 eV, of values near zero (0.11 eV without RPBE)"}, "clean": {"rev-vdW-DF2": 0.2, "r²SCAN+rVV10": 0.26, "optB88-vdW": 0.15, "RPBE": 0.19}}, "reaction_energy_eV": {"covered": {"rev-vdW-DF2": 0.18, "r²SCAN+rVV10": 0.26, "optB88-vdW": 0.17, "RPBE": 0.04, "range": "0.22 eV, 135% of their mean size (0.09 eV without RPBE)", "signs": "agree"}}, "rise_of_the_top_from_the_clean_face_eV": {"rev-vdW-DF2": 0.14, "r²SCAN+rVV10": 0.17, "optB88-vdW": 0.09, "RPBE": -0.24, "range": "0.41 eV, 256% of their mean size (0.08 eV without RPBE)", "signs": "differ, but only by RPBE's"}, "rates": {"about": "By transition-state theory, at kT/h over the highest in free energy of the top and the two sides, with no tunnelling, diffusion or count of equivalent paths. Where two fragments meet, a constant is per site, and is to be multiplied by both coverages. The adsorbate's atoms vibrate harmonically on a rigid slab, with imaginary modes and those under 50 cm⁻¹ raised to that, which understates the entropy of what is loosely bound. They leave out the layer's own vibrations and the entropy of its arrangements.", "°C": [200, 300, 400], "forward": {"rev-vdW-DF2_zero_point_change_to_the_top_eV": -0.02, "rev-vdW-DF2_prefactor_over_the_top_at_300_°C_per_s": "6.3e+12", "log10_rate_constant_per_s": {"rev-vdW-DF2": [10.6, 11.0, 11.3], "r²SCAN+rVV10": [10.6, 11.0, 11.3], "optB88-vdW": [10.4, 10.8, 11.2], "RPBE": [11.1, 11.4, 11.7], "range": [0.7, 0.6, 0.5], "range_without_RPBE": [0.2, 0.2, 0.1]}}, "backward": {"rev-vdW-DF2_zero_point_change_to_the_top_eV": 0.0, "rev-vdW-DF2_prefactor_over_the_top_at_300_°C_per_s": "4.3e+11", "log10_rate_constant_per_s": {"rev-vdW-DF2": [11.2, 11.3, 11.3], "r²SCAN+rVV10": [12.0, 11.9, 11.9], "optB88-vdW": [10.8, 11.0, 11.1], "RPBE": [10.2, 10.5, 10.6], "range": [1.8, 1.4, 1.3], "range_without_RPBE": [1.2, 0.9, 0.8]}}, "from_the_gas": {"about": "Of an ideal gas that is trapped at every collision, and then either leaves or takes this step, on 15 sites a nm².", "collisions_per_site_and_s_at_10_Pa": [8400.0, 7600.0, 7000.0], "log10_chance_per_collision": {"rev-vdW-DF2": [0.0, 0.0, 0.0], "r²SCAN+rVV10": [0.0, 0.0, 0.0], "optB88-vdW": [0.0, 0.0, 0.0], "RPBE": [0.0, 0.0, -0.2], "range": [0.0, 0.0, 0.2], "range_without_RPBE": [0.0, 0.0, 0.0]}}}, "in_rev-vdW-DF2": {"apart": {"Al(CH3)2Cl*": "Al to 3 Al; C to 1 Al; Cl to 1 Al", "Al(CH3)2*": "Al to 2 Al", "Cl*": "Cl to 1 Al"}, "along_the_path": {"before": {"eV_against_the_top_on_the_structures_mesh": -0.03, "parting_Al1–Cl10_Å": 2.45, "bonded": "Al to 4 Al; C to 1 Al; Cl to 1 Al"}, "top": {"eV_against_the_top_on_the_structures_mesh": 0.0, "parting_Al1–Cl10_Å": 3.0, "bonded": "Al to 4 Al; C to 1 Al; Cl to 1 Al"}, "after": {"eV_against_the_top_on_the_structures_mesh": -0.12, "parting_Al1–Cl10_Å": 3.72, "bonded": "Al to 4 Al; C to 1 Al; Cl to 1 Al"}}, "at_the_top": {"bonds_to_the_slab_Å": {"Al1–Al(l)": [2.58, 2.74, 2.78, 2.9], "C2–Al(l)": [2.12], "Cl10–Al(l)": [2.22]}, "own_bonds_Å": {"Al1–C2": 2.26, "Al1–C6": 1.96}, "bader_charge_e": -0.94, "bader_charges_e": {"Al1": 1.39, "C2": -0.92, "C6": -0.69, "Cl10": -0.84}, "work_function_eV": {"the_layer_alone": 4.09, "with_it": 4.3}, "wavenumbers_cm-1": "46i 51 70 82 98 117 129 177 185 193 253 273 397 526 614 639 658 680 1163 1202 1381 1385 1391 1401 2895 2933 2936 3010 3018 3025", "structure_Å": "Al1 0.00 0.00 4.38; C2 1.82 -0.86 5.40; H3 1.38 -1.65 6.03; H4 1.71 0.11 5.93; H5 2.91 -1.01 5.41; C6 -1.28 -0.17 5.85; H7 -1.64 -1.22 5.90; H8 -2.15 0.48 5.67; H9 -0.84 0.10 6.82; Cl10 0.39 2.81 5.36; Al(l) 1.98 -1.29 3.33; Al(l) -1.34 1.08 2.24; Al(l) 1.34 0.96 1.99; Al(l) -0.42 -1.44 2.03; Al(l) 0.28 3.29 3.20"}}, "notes": ["The clean face's top is no saddle.", "Past the top further bonds part, to give Al(CH3)* + CH3* + Cl*, so the path doesn't end at the equation's products.", "Where a top lies below the reactants or the products, the barrier is only the rise to the higher of those."], "doubts": ["Some of these results are doubtful; see the notes after them."], "notes_on_the_results": {"doubts": ["On PET-MAD 16 of 112 starts of Al(CH3)2Cl* broke up, so it may split as it lands. Its state is only the lowest that stayed whole.", "In rev-vdW-DF2 2 of 5 starts of Al(CH3)2* didn't stay as they were. The lowest of those became Al(CH3)* + CH3*, 0.93 eV below the given state, which may be short-lived.", "In rev-vdW-DF2 3 of 5 starts of Al(CH3)2* on the clean face didn't stay as they were. The lowest of those became Al(CH3)* + CH3*, 0.47 eV below the given state, which may be short-lived."]}, "run_times": ["a search for a fragment's layers with the learned potential PET-MAD (84 atoms): 1,540 s on 16 vCPUs (AMD EPYC).", "anneals by molecular dynamics, and relaxations with a learned potential, and not DFT (77 atoms): 107 s on one shared H100.", "relaxations with a learned potential, and not DFT (77 atoms): 1 s on one shared H100.", "rev-vdW-DF2 relaxation of a slab in our DFT code, 5 runs (77 atoms): 40 to 51 s each on 16 vCPUs (AMD EPYC).", "rev-vdW-DF2 single point on a slab in our DFT code, with a search for lower electronic states, 4 runs (77 to 87 atoms): 25 to 663 s each on 16 vCPUs (AMD EPYC, Intel Xeon).", "a search for a fragment's poses with the learned potential PET-MAD (87 atoms): 911 s on 16 vCPUs (AMD EPYC).", "a search for a step's saddles with the learned potential PET-MAD (87 atoms): 769 s on 16 vCPUs (AMD EPYC).", "rev-vdW-DF2 search for a saddle and its ends in our DFT code, with the learned potential PET-MAD choosing the steps (87 atoms): 606 s on 16 vCPUs (AMD EPYC).", "r²SCAN+rVV10 single point on a slab in our DFT code, with a search for lower electronic states, 2 runs (77 to 87 atoms): 115 to 163 s each on 16 vCPUs (AMD EPYC, Intel Xeon).", "optB88-vdW single point on a slab in our DFT code, with a search for lower electronic states, 2 runs (77 to 87 atoms): 29 to 62 s each on 16 vCPUs (AMD EPYC, Intel Xeon).", "RPBE single point on a slab in our DFT code, with a search for lower electronic states, 2 runs (77 to 87 atoms): 23 to 29 s each on 16 vCPUs (AMD EPYC).", "rev-vdW-DF2 force constants of an adsorbate by finite differences in our DFT code, 2 runs (87 atoms): 306 to 360 s each on 16 vCPUs (AMD EPYC)."]}